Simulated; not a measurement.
{"formula": "CuFe2Rh3S8", "space_group": "R3m", "property": "electric field gradients and quadrupole couplings", "method": {"name": "r²SCAN", "program": "dft", "known_error": "In our tests on 74 crystals, none a known magnet or with a U, 83 quadrupole couplings lay typically 10% from the measured ones, but small ones can be far off, and in four salts with nearly degenerate d orbitals Fe's Mössbauer splittings were mostly 1.6 to 3 times too large."}, "notes": ["The gradients are for atoms at rest. Vzz is the tensor's principal value of largest size. A coupling is the size of eQVzz/h, for the isotope's tabulated quadrupole moment Q (Stone, IAEA, INDC(NDS)-0833, 2021). A site's number counts its element's sites in the structure's order.", "The gradients are those of the magnetic state, whose order, uneven filling of the orbitals or slight distortion can give a site a gradient or an asymmetry that the structure's symmetry forbids. Where it makes a site's atoms differ, the largest is given. An NQR line leaves out the hyperfine field of that order, which would split it.", "The remaining notes are on the crystal's structure and ground state.", "r²SCAN's large moments can open a gap in a chalcogenide or pnictide of Fe, Co or Ni that is really a metal, as FeSe is, though a real gap may also be over twice as wide.", "r²SCAN can choose the wrong magnetic order, or give one to a crystal that really has none."], "caution": "The crystal's structure or ground state is in some doubt; see the notes after the results.", "values": {"sites": {"Cu": {"Vzz_1e21_V_per_m2": -0.99, "asymmetry": 0.0, "Vzz_axis": "along c (towards a neighbouring S)", "isotope": "63Cu", "quadrupole_coupling_size_MHz": 5.24, "highest_NQR_line_MHz": 2.62}, "Fe1": {"Vzz_1e21_V_per_m2": -0.67, "asymmetry": 0.0}, "Fe2": {"Vzz_1e21_V_per_m2": 0.94, "asymmetry": 0.0}, "Rh": {"Vzz_1e21_V_per_m2": -3.4, "asymmetry": 0.09}, "S1": {"Vzz_1e21_V_per_m2": -0.05, "asymmetry": 0.0, "isotope": "33S", "quadrupole_coupling_size_MHz": 0.084, "highest_NQR_line_MHz": 0.042}, "S2": {"Vzz_1e21_V_per_m2": -0.73, "asymmetry": 0.0, "isotope": "33S", "quadrupole_coupling_size_MHz": 1.22, "highest_NQR_line_MHz": 0.61}, "S3": {"Vzz_1e21_V_per_m2": -6.04, "asymmetry": 0.16, "isotope": "33S", "quadrupole_coupling_size_MHz": 10.1, "highest_NQR_line_MHz": 5.09}, "S4": {"Vzz_1e21_V_per_m2": -2.95, "asymmetry": 0.27, "isotope": "33S", "quadrupole_coupling_size_MHz": 4.95, "highest_NQR_line_MHz": 2.5}}}, "structure": {"cell": {"a": 7.048, "c": 16.638}, "sites": [["Cu", "3a", 0, 0, 0], ["Fe", "3a", 0, 0, 0.2424], ["Fe", "3a", 0, 0, 0.6398], ["Rh", "9b", 0.168, 0.832, 0.4563], ["S", "3a", 0, 0, 0.3821], ["S", "3a", 0, 0, 0.8636], ["S", "9b", 0.1601, 0.8399, 0.7129], ["S", "9b", 0.1785, 0.8215, 0.205]], "relaxed_in": "r²SCAN", "starting_structure": "a calculated one from the Alexandria database"}, "ground_state": {"method": "r²SCAN", "program": "dft", "energy_above_hull_meV_per_atom": 11, "magnetic_order": "ferrimagnetic"}, "notes_on_the_results": {"notes": ["By Löwdin's projections, Cu's d orbitals hold 9.69 electrons, and dxy + dx²−y² − (dxz + dyz)/2 − dz² is 0.00, with z along the axis of Vzz. These counts move charge from anions to cations, so they compare only between sites with like neighbours, and to about 0.03 electron. A positive imbalance makes Vzz more positive, but uneven p orbitals, which aren't counted, often outweigh it.", "The remaining notes are on the crystal's structure and ground state.", "The crystal's relaxation moved far from the starting structure."]}, "run_times": {"this_property": ["r²SCAN single point with electric field gradients (14 atoms, 196 k-points, spin-polarised): 27 s on 16 vCPUs (AMD EPYC).", "r²SCAN single point (14 atoms, 196 k-points, spin-polarised): 35 s on 16 vCPUs (AMD EPYC).", "Together these used 17 vCPU-minutes."]}}